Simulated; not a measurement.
{"title": "On β-ZrF₄(100), one Zr atom takes 2 PEt₃", "sort": "ligand addition", "process": "A model of a step in thermal atomic layer etching. Materials and reagents are varied systematically, so this pair needn't be a known or workable etch.", "surface": "β-ZrF₄(100). The reacting atom is one of the top Zr atoms, chosen for its low coordination. It starts with 6 F as neighbours, of which 1 F is terminal.", "notation": "Each energy is that of its equation's right side less the left, so it's negative where energy is released. What isn't in square brackets is a gas. PEt₃ is triethylphosphine.", "series": [{"series": "On fluorides and fluorinated surfaces, a metal atom takes 2 PEt₃", "what_changes": "the surface", "here": "β-ZrF₄(100)"}, {"series": "On β-ZrF₄(100), one Zr atom takes 2 of a neutral base", "what_changes": "the ligand", "here": "PEt₃"}, {"series": "On β-ZrF₄(100), one Zr atom takes one PEt₃ after another", "what_changes": "their number", "here": 2}], "method": {"slab": "The slab was cut from the crystal, at r²SCAN+rVV10's lattice, as a stoichiometric and nonpolar one whose ending the learned potential PET-MAD chose. Both its sides were relaxed in r²SCAN+rVV10 before its lowest atoms were held. For this record DFT relaxed all but the 54 held atoms of the slab's 160 (Zr₃₂F₁₂₈), in a periodic cell of 12.59 by 12.59 Å at 75° (1.54 nm²) that is 32.5 Å high.", "dft": "Plane-wave PAW DFT in our DFT code, with a cutoff of 570 eV (around which the plane waves fade out), the Γ point alone, Gaussian smearing of 0.02 eV and a dipole correction. Each gas is one molecule in a box, at the same cutoff. Structures were converged on r²SCAN+rVV10's own forces, to 0.03 eV/Å unless a doubt says otherwise, by our optimiser, in which a learned potential only chooses the next point. Each energy is then a single point with a search for lower electronic states, magnetic ones included. The values in HSE06-D3(BJ), rev-vdW-DF2, RPBE and ωB97M-V are such single points on r²SCAN+rVV10's structures, and not those methods' own minima or saddles. RPBE has no dispersion term, so can put a state that dispersion binds, as it does a large adsorbed molecule, far too high.", "search": "Each changed surface was searched with the potential PET-MAD-S 1.6, learned from r²SCAN without spin, with D3(BJ) added, in 144 to 480 relaxations from random starts, short hot dynamics, ligands placed anew and hops of anions. Only forms in which every ligand is whole and bonded to the reacting atom, and no other metal atom has moved by over 1.6 Å, were counted. Those counts include a deeper search, from new starts and with more moves of anions, for the surface without its Zr atom and 4 F. The vacancy was also searched without the limit on moves, which gained 0.1 eV at most. Molecules' shapes and spins were searched with the learned potential OrbMol-v2. DFT relaxed the lowest one or few of each, and its own lowest is given. A lower form may exist.", "crystal": "The bulk crystal is ZrF₄ in the space group C2/c, relaxed in r²SCAN+rVV10, with a 3×3×4 mesh of k-points."}, "known_errors": ["This sort of step hasn't been checked against measurements on surfaces.", "A search with twice the effort and another seed led DFT to a form of one of the changed surfaces over 0.1 eV lower in 11 of 46 repeated cases (by up to 1.33 eV). Those repeats were made without any deeper search. On halides, slabs with 1.5 to 2.1 times the atoms changed 12 cases' energies by 0.076 eV on average (2.1% of their mean size), and by at most 0.22. VASP, on the same structures and where it found the same total moments, changed 26 cases' energies by 0.035 eV on average (1.3% of their mean size), and by at most 0.18. A finer k-mesh changed 24 cases' energies by 0.007 eV on average (0.2% of their mean size), and by at most 0.08.", "With two or more ligands on the atom, one search alone can miss a far lower form. ", "Molecules and crystals passed our check of the changes between like cases, against measured or tabulated enthalpies, which include the vibrations that these energies lack. r²SCAN+rVV10's mean errors, with their shares of the enthalpies' mean size, were 0.17 eV (5%) for 19 sublimations of halides, 0.10 eV (9%) for 13 gaseous dimers and adducts, 0.31 eV (33%) for 9 gas reactions that each exchange two to four F for Cl (half of it from InF₃ alone) and 0.33 eV (35%) for 4 reactions that form gaseous acetylacetonates. In the first two groups its values mostly lie above the enthalpies. On r²SCAN+rVV10's structures the four shares were 4, 8, 50 and 52% in HSE06-D3(BJ); 11, 10, 39 and 46% in rev-vdW-DF2; 43, 42, 41 and 53% in RPBE; 4, 5, 35 and 24% in ωB97M-V.", "Energies are electronic ones, extrapolated to no smearing, with no zero-point, thermal or entropy terms and no spin–orbit coupling. They hold for this slab and coverage, and the slab's size wasn't varied for this case.", "These are differences between minima. No barrier was calculated, nor any decomposition of the ligands, and each gas is the one written molecule, though some would condense or form larger ones."], "values": [{"quantity": "energy for the atom to leave as its plain halide", "definition": "[the starting surface] → [the surface without its Zr atom and 4 F] + ZrF₄", "eV": {"r²SCAN+rVV10": 3.45, "HSE06-D3(BJ)": 3.1, "rev-vdW-DF2": 2.56, "RPBE": 0.65, "ωB97M-V": 3.49}, "agreement": "The 4 methods with dispersion agree on the sign, and span 0.93 eV, or 27% of r²SCAN+rVV10's value. RPBE, without dispersion, has the same sign as r²SCAN+rVV10."}, {"quantity": "energy of the whole removal from this site", "definition": "[the starting surface] + 2 PEt₃ → [the surface without its Zr atom and 4 F] + ZrF₄(PEt₃)₂", "eV": {"r²SCAN+rVV10": 1.59, "HSE06-D3(BJ)": 1.26, "rev-vdW-DF2": 0.98, "RPBE": 0.04, "ωB97M-V": 1.7}, "agreement": "The 4 methods with dispersion agree on the sign, and span 0.72 eV, or 45% of r²SCAN+rVV10's value. RPBE, without dispersion, has the same sign as r²SCAN+rVV10."}, {"quantity": "energy of the whole removal from the bulk crystal", "definition": "[one Zr atom's share of the bulk crystal] + 2 PEt₃ → ZrF₄(PEt₃)₂", "eV": {"r²SCAN+rVV10": 0.73, "HSE06-D3(BJ)": 0.45, "rev-vdW-DF2": 0.3, "RPBE": -0.23, "ωB97M-V": 0.83}, "agreement": "The 4 methods with dispersion agree on the sign, and span 0.53 eV, or 73% of r²SCAN+rVV10's value. RPBE, without dispersion, has the opposite sign to r²SCAN+rVV10."}], "notes": ["In 144 relaxations, from the site as it was prepared, the potential found no minimum for the Zr atom with 2 PEt₃ on it, or for a state on the way to it. Most often a ligand was no longer bonded to the reacting atom. So the values that need it aren't given."], "states": {"about": "All of these are r²SCAN+rVV10's, unless a key names another method. An atom's number is its place in the cell, and a bonded neighbour is any atom within about 1.3 times the sum of the covalent radii. A slab's gap and edges are those of the whole thin slab at its k-points, surface states and underside included, so they aren't the material's own. Where a molecule has no bound empty level, its LUMO is a state of its box. The dipole is the whole cell's, and is positive where its positive end is on top. Numbers differ from state to state. Positions are those of the reacting atom, its ligands and their bonded neighbours, or of the atoms around a vacancy, with the vacuum along +z.", "each": [{"state": "the starting surface", "formula": "Zr₃₂F₁₂₈", "bonded_neighbours_Å": {"Zr25": "F143 1.87, F133 2.02, F110 2.03, F119 2.04, F124 2.05, F116 2.12"}, "bonds_that_tie_it_to_the_surface_Å": {"Zr25": [2.02, 2.03, 2.04, 2.05, 2.12]}, "bader_charges_e": {"Zr25": 2.88}, "gap_eV": {"r²SCAN+rVV10": 5.56, "HSE06-D3(BJ)": 7.06}, "band_edges_from_the_vacuum_eV": {"r²SCAN+rVV10": {"highest_filled": -10.82, "lowest_empty": -5.26}, "HSE06-D3(BJ)": {"highest_filled": -11.98, "lowest_empty": -4.92}}, "dipole_e_Å": 0.01, "positions_Å": "Zr25 15.18 11.83 17.91; F110 17.09 11.22 18.23; F116 15.98 12.85 16.23; F119 13.26 11.81 17.20; F124 15.23 10.32 16.52; F133 14.82 13.74 18.44; F143 14.66 11.03 19.52"}, {"state": "the surface with 1 PEt₃ on its Zr atom", "formula": "Zr₃₂PC₆H₁₅F₁₂₈", "other_starts_relaxed_by_dft_lie_higher_by_eV": [0.08, 0.24], "bonded_neighbours_Å": {"Zr25": "F143 1.90, F119 2.08, F110 2.08, F133 2.09, F124 2.13, F116 2.15, P161 2.75"}, "bonds_that_tie_it_to_the_surface_Å": {"Zr25": [2.08, 2.08, 2.09, 2.13, 2.15]}, "ligands'_bonds_to_metal_atoms_Å": ["PEt₃: P161–Zr25 2.75"], "rise_from_its_starting_place_Å": 0.07, "bader_charges_e": {"Zr25": 2.77, "P161": 1.58, "sum over the ligands": 0.29}, "gap_eV": {"r²SCAN+rVV10": 2.94, "HSE06-D3(BJ)": 3.88}, "dipole_e_Å": 1.05}, {"state": "PEt₃", "formula": "PC₆H₁₅", "other_starts_relaxed_by_dft_lie_higher_by_eV": [0.1], "bader_charges_e": {"P1": 1.51}}, {"state": "the surface without its Zr atom and 4 F", "formula": "Zr₃₁F₁₂₄", "other_starts_relaxed_by_dft_lie_higher_by_eV": [0.0, 0.06, 0.11, 0.2], "bonded_neighbours_Å": {"F121": "Zr27 1.91", "F129": "Zr24 1.89", "F109": "Zr21 1.89", "Zr24": "F139 1.89, F129 1.89, F114 2.02, F115 2.12, F140 2.15, F120 2.17", "Zr21": "F109 1.89, F137 1.89, F138 2.05, F110 2.08, F112 2.13, F124 2.15", "Zr23": "F144 1.86, F111 2.04, F113 2.07, F116 2.07, F132 2.08, F123 2.09", "Zr26": "F89 2.03, F69 2.04, F120 2.05, F91 2.05, F67 2.09, F131 2.10, F128 2.11", "F116": "Zr23 2.07, Zr7 2.21"}, "gap_eV": {"r²SCAN+rVV10": 5.34, "HSE06-D3(BJ)": 6.87}, "dipole_e_Å": -0.05, "positions_Å": "Zr21 18.72 9.60 18.00; Zr23 11.12 11.19 16.97; Zr24 13.94 15.61 17.89; Zr26 16.74 14.57 15.05; F109 17.22 10.01 19.06; F116 12.07 10.85 15.17; F121 15.20 10.43 16.27; F129 13.27 13.93 18.42"}, {"state": "ZrF₄(PEt₃)₂", "formula": "ZrP₂C₁₂H₃₀F₄", "other_starts_relaxed_by_dft_lie_higher_by_eV": [0.06], "bonded_neighbours_Å": {"Zr1": "F2 1.93, F4 1.93, F3 1.97, F5 1.97, P6 2.88, P28 2.88"}, "bader_charges_e": {"Zr1": 2.69, "F2": -0.72, "F3": -0.75, "F4": -0.72, "F5": -0.75, "P6": 1.55, "P28": 1.55}, "homo_lumo_gap_eV": {"r²SCAN+rVV10": 4.64, "HSE06-D3(BJ)": 5.52}, "positions_Å": "Zr1 11.80 11.23 11.08; F2 12.82 10.66 12.62; F3 10.63 12.54 11.97; F4 12.90 12.45 10.07; F5 12.02 9.63 9.96; P6 9.74 9.61 12.29; C7 10.14 9.39 14.07; C8 10.18 10.71 14.83; C9 8.07 10.37 12.30; C10 7.02 9.72 13.19; C11 9.47 7.89 11.71; C12 10.75 7.06 11.73; H13 11.13 8.93 14.10; H14 9.43 8.69 14.52; H15 10.47 10.54 15.87; H16 10.89 11.41 14.39; H17 9.20 11.20 14.84; H18 8.22 11.42 12.56; H19 7.73 10.37 11.25; H20 6.84 8.68 12.92; H21 6.07 10.25 13.11; H22 7.32 9.74 14.24; H23 8.69 7.42 12.30; H24 9.10 7.97 10.68; H25 11.54 7.55 11.16; H26 11.11 6.92 12.75; H27 10.58 6.07 11.31; P28 9.95 11.64 8.92; C29 10.88 12.26 7.46; C30 11.93 11.27 6.97; C31 9.11 10.12 8.31; C32 8.39 10.22 6.97; C33 8.59 12.87 9.10; C34 9.11 14.24 9.51; H35 11.37 13.18 7.79; H36 10.18 12.52 6.67; H37 12.49 11.69 6.14; H38 12.64 11.02 7.77; H39 11.48 10.33 6.63; H40 9.89 9.35 8.29; H41 8.42 9.82 9.10; H42 7.59 10.96 7.00; H43 7.93 9.26 6.72; H44 9.07 10.47 6.16; H45 8.02 12.93 8.17; H46 7.91 12.48 9.87; H47 9.69 14.18 10.43; H48 9.73 14.68 8.73; H49 8.27 14.93 9.68"}, {"state": "ZrF₄", "formula": "ZrF₄", "bonded_neighbours_Å": {"Zr1": "F5 1.90, F3 1.90, F2 1.90, F4 1.90"}, "bader_charges_e": {"Zr1": 2.75, "F5": -0.69}}]}, "run_times": ["r²SCAN+rVV10 relaxation in our DFT code, with the learned potential PET-MAD choosing the steps, 14 runs (155 to 182 atoms): 52 to 401 s each on 16 vCPUs (AMD EPYC, Intel Xeon).", "r²SCAN+rVV10 single point in our DFT code, with a search for lower electronic states, 14 runs (155 to 182 atoms): 105 to 382 s each on 16 vCPUs (AMD EPYC, AMD EPYC 9755).", "search for low forms with the learned potential PET-MAD and D3(BJ), 4 runs (155 to 182 atoms): 1,983 to 3,396 s each on 16 vCPUs (AMD EPYC, Intel Xeon).", "search for low forms with the learned potential PET-MAD and D3(BJ), 3 runs (155 to 160 atoms): 2,904 to 3,748 s each on 32 vCPUs (AMD EPYC).", "rev-vdW-DF2 single point in our DFT code, with a search for lower electronic states, 4 runs (155 to 182 atoms): 51 to 176 s each on 16 vCPUs (AMD EPYC, AMD EPYC 9755).", "RPBE single point in our DFT code, with a search for lower electronic states, 4 runs (155 to 182 atoms): 42 to 78 s each on 16 vCPUs (AMD EPYC).", "HSE06-D3(BJ) single point in our DFT code, with a search for lower electronic states, 2 runs (155 to 160 atoms): 21 to 23 s each on one H200.", "ωB97M-V single point in our DFT code, with a search for lower electronic states (160 atoms): 59 s on one H200.", "HSE06-D3(BJ) single point in our DFT code, with a search for lower electronic states, 2 runs (155 to 182 atoms): 22 to 28 s each on one H100.", "ωB97M-V single point in our DFT code, with a search for lower electronic states, 3 runs (155 to 182 atoms): 62 to 67 s each on one H100.", "search for a molecule's low forms with the learned potential OrbMol-v2, 3 runs (5 to 49 atoms): 13 to 303 s each on 8 vCPUs (AMD EPYC, Intel Xeon).", "r²SCAN+rVV10 relaxation of a molecule in our DFT code, with the learned potential OrbMol-v2 choosing the steps, 5 runs (5 to 49 atoms): 17 to 132 s each on 16 vCPUs (AMD EPYC, Intel Xeon).", "r²SCAN+rVV10 single point of a molecule in our DFT code, with a search for lower electronic states, 3 runs (5 to 22 atoms): 44 to 63 s each on 8 vCPUs (AMD EPYC).", "rev-vdW-DF2 single point of a molecule in our DFT code, with a search for lower electronic states, 2 runs (5 to 22 atoms): 20 to 40 s each on 8 vCPUs (AMD EPYC).", "RPBE single point of a molecule in our DFT code, with a search for lower electronic states, 2 runs (5 to 22 atoms): 12 to 18 s each on 8 vCPUs (AMD EPYC).", "HSE06-D3(BJ) single point of a molecule in our DFT code, with a search for lower electronic states, 2 runs (5 to 22 atoms): 12 to 15 s each on one H200.", "ωB97M-V single point of a molecule in our DFT code, with a search for lower electronic states, 2 runs (5 to 22 atoms): 14 to 21 s each on one H200.", "r²SCAN+rVV10 single point of a molecule in our DFT code, with a search for lower electronic states, 2 runs (49 atoms): 196 to 279 s each on 16 vCPUs (Intel Xeon).", "rev-vdW-DF2 single point of a molecule in our DFT code, with a search for lower electronic states (49 atoms): 115 s on 16 vCPUs (Intel Xeon).", "RPBE single point of a molecule in our DFT code, with a search for lower electronic states (49 atoms): 52 s on 16 vCPUs (AMD EPYC 9755).", "HSE06-D3(BJ) single point of a molecule in our DFT code, with a search for lower electronic states (49 atoms): 18 s on one H100.", "ωB97M-V single point of a molecule in our DFT code, with a search for lower electronic states (49 atoms): 37 s on one H100.", "r²SCAN+rVV10 single point of the bulk crystal in our DFT code, with a search for lower electronic states (30 atoms): 18 s on 16 vCPUs (AMD EPYC).", "rev-vdW-DF2 single point of the bulk crystal in our DFT code, with a search for lower electronic states (30 atoms): 11 s on 16 vCPUs (AMD EPYC).", "RPBE single point of the bulk crystal in our DFT code, with a search for lower electronic states (30 atoms): 10 s on 16 vCPUs (AMD EPYC).", "HSE06-D3(BJ) single point of the bulk crystal in our DFT code, with a search for lower electronic states (30 atoms): 23 s on one H200.", "ωB97M-V single point of the bulk crystal in our DFT code, with a search for lower electronic states (30 atoms): 36 s on one H200."]}